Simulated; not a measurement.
{"formula": "C4H4BrCsN2O3", "space_group": "P2_1/c", "property": "effective masses", "method": {"name": "r²SCAN+rVV10 without spin–orbit coupling or phonons, as the bare bands' conductivity masses, averaged over each edge's carriers at 300 K", "program": "The DFT code and BoltzTraP2 26.3.1"}, "notes": ["A carrier's mass is the harmonic mean over directions.", "The distance to the next band is the least at one k-point, among the states within 0.1 eV of the edge.", "A density-of-states mass gives the effective density of states at 300 K, and can lie under the conductivity mass where a band isn't parabolic.", "Values are capped at 50 mₑ. A heavier mass is only rough, and the interpolation's noise can make it far too light.", "Coordinates of k are in the reciprocal axes of the conventional cell.", "The remaining notes are on the crystal's structure and ground state.", "The gap in r²SCAN+rVV10 is typically 20 to 30% too narrow, by our tests."], "caution": "Some of these results are doubtful; see the notes after them.", "values": {"electron_mass_mₑ": 11, "electron_masses_by_direction_mₑ": {"along b": 4.2, "along c": 25, "normal to the bc plane": "over 50"}, "electron_density_of_states_mass_mₑ": 10, "effective_density_of_conduction_states_at_300_K_per_cm3": 8.4e+20, "conduction_bottom_at": "Γ", "distance_to_the_next_conduction_band_eV": 0.0, "hole_mass_mₑ": 16, "hole_masses_by_direction_mₑ": {"normal to the bc plane": 9.4, "along b": 18, "along c": 40}, "hole_density_of_states_mass_mₑ": 9.9, "effective_density_of_valence_states_at_300_K_per_cm3": 7.8e+20, "valence_top_at": "zone-boundary point k = (0.5, 0, −1)", "distance_to_the_next_valence_band_eV": 0.0}, "structure": {"cell": {"a": 8.974, "b": 9.06, "c": 13.546, "beta": 131.85}, "sites": [["Cs", "4e", 0.1399, 0.1088, 0.3651], ["C", "4e", 0.233, 0.6356, 0.6608], ["C", "4e", 0.3432, 0.7296, 0.1762], ["C", "4e", 0.3399, 0.5116, 0.5573], ["C", "4e", 0.3995, 0.7234, 0.0943], ["O", "4e", 0.1416, 0.6288, 0.6981], ["O", "4e", 0.3641, 0.1045, 0.0226], ["O", "4e", 0.4548, 0.6109, 0.0779], ["N", "4e", 0.2517, 0.5135, 0.6095], ["N", "4e", 0.3962, 0.6444, 0.5429], ["H", "4e", 0.2002, 0.0871, 0.1128], ["H", "4e", 0.2641, 0.6289, 0.1621], ["H", "4e", 0.4861, 0.7313, 0.2799], ["H", "4e", 0.4683, 0.6382, 0.5079], ["Br", "4e", 0.126, 0.1801, 0.6315]], "relaxed_in": "r²SCAN+rVV10", "starting_structure": "a measured one from the Crystallography Open Database"}, "ground_state": {"method": "r²SCAN+rVV10", "program": "dft", "energy_above_hull_meV_per_atom": 86, "magnetic_order": "none"}, "notes_on_the_results": {"notes": ["Electrons, whose edge lies at Γ: 4.25 mₑ along b, 24.6 along c and 120 normal to the bc plane, with a harmonic mean of 10.6. Their density-of-states mass, with all bands and valleys, is 10.4 mₑ. At the edge's own wavevector, the next band lies 0.06 eV higher. Among the states within 0.1 eV of the edge, that vertical distance falls to zero."], "on_the_method": {"known_error": "We have no test on bands as narrow as its electrons' and holes', whose masses depend strongly on the functional, and whose real carriers often hop as small polarons."}}, "run_times": {"this_property": ["r²SCAN+rVV10 single point with band energies, 6 runs (60 atoms, 12 k-points): from 11 s (bands at 1 k-point) to 98 s (bands at 320 k-points) on 16 vCPUs (AMD EPYC), summing to 5.6 min.", "BoltzTraP2, band interpolation and Boltzmann transport (60 atoms, 15 bands, 280 irreducible k-points): 4 s on 4 vCPUs (AMD EPYC).", "Together these used 90 vCPU-minutes."]}}